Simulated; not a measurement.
{"formula": "SrCoN", "space_group": "Pnma", "property": "electric field gradients and quadrupole couplings", "method": {"name": "r²SCAN", "program": "dft", "known_error": "In our tests on 74 crystals, none a known magnet or with a U, 83 quadrupole couplings lay typically 10% from the measured ones, but small ones can be far off, and in four salts with nearly degenerate d orbitals Fe's Mössbauer splittings were mostly 1.6 to 3 times too large."}, "notes": ["The gradients are for atoms at rest. Vzz is the tensor's principal value of largest size. A coupling is the size of eQVzz/h, for the isotope's tabulated quadrupole moment Q (Stone, IAEA, INDC(NDS)-0833, 2021).", "The gradients are those of the magnetic state, whose order, uneven filling of the orbitals or slight distortion can give a site a gradient or an asymmetry that the structure's symmetry forbids. Where it makes a site's atoms differ, the largest is given. An NQR line leaves out the hyperfine field of that order, which would split it.", "The remaining notes are on the crystal's structure and ground state.", "r²SCAN can give a metal moments that are too large, or that the real one lacks, and can choose the wrong order."], "caution": "Some of these results are doubtful; see the notes after them.", "structure": {"cell": {"a": 9.004, "b": 4.584, "c": 5.309}, "sites": [["Sr", "4c", 0.1586, 0.25, 0.4839], ["Co", "4a", 0, 0, 0], ["N", "4c", 0.419, 0.25, 0.7313]], "relaxed_in": "r²SCAN", "starting_structure": "a calculated one from the Alexandria database"}, "values": {"sites": {"Sr": {"Vzz_1e21_V_per_m2": -5.32, "asymmetry": 0.3, "isotope": "87Sr", "quadrupole_coupling_size_MHz": 39.2, "highest_NQR_line_MHz": 6.49}, "Co": {"Vzz_1e21_V_per_m2": -5.28, "asymmetry": 0.07, "Vzz_axis": "towards a neighbouring N", "isotope": "59Co", "quadrupole_coupling_size_MHz": 53.7, "highest_NQR_line_MHz": 11.5}, "N": {"Vzz_1e21_V_per_m2": -0.96, "asymmetry": 0.89, "isotope": "14N", "quadrupole_coupling_size_MHz": 0.474, "highest_NQR_line_MHz": 0.461}}}, "ground_state": {"method": "r²SCAN", "program": "dft", "energy_above_hull_meV_per_atom": 31, "magnetic_order": "ferromagnetic"}, "notes_on_the_results": {"notes": ["Among the atoms of Co, Vzz lies along 4 different directions.", "By Löwdin's projections, Co's d orbitals hold 7.64 electrons, and dxy + dx²−y² − (dxz + dyz)/2 − dz² is +0.60, with z along the axis of Vzz. These counts move charge from anions to cations, so they compare only between sites with like neighbours, and to about 0.03 electron. A positive imbalance makes Vzz more positive, but uneven p orbitals, which aren't counted, often outweigh it.", "At Sr and N, a coarser mesh of k-points may change the gradient by up to a quarter, or by 0.04 × 10²¹ V/m² where it is small.", "Where the asymmetry is near 1, Vzz's sign and axis say little.", "The remaining notes are on the crystal's structure and ground state.", "The crystal lies 31 meV per atom above another structure of this formula, one from our own calculations in space group P4/mmm.", "Without a U, r²SCAN may turn an insulating nitride with moments into a metal: in our tests HSE06 opened a gap of over 0.3 eV in 12 of 40 such metals."]}, "run_times": {"this_property": ["r²SCAN single point with electric field gradients, 2 runs (12 atoms, spin-polarised): 37 s (840 k-points) and 38 s (392 k-points) on 16 vCPUs (AMD EPYC).", "r²SCAN single point (12 atoms, 392 k-points, spin-polarised): 44 s on 16 vCPUs (Intel Xeon).", "Together these used 32 vCPU-minutes."]}}